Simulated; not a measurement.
{"formula": "SrVF4", "space_group": "C2/c", "property": "orbital make-up of the electronic states", "method": {"name": "r²SCAN+U (U = 1 eV on V), with Löwdin's projections of the states", "program": "our DFT code", "known_error": "In our tests on eleven compounds of Cr to Ni, VASP's U, which acts on other orbitals than our DFT code's, gave the d states 1 to 9 points more of the valence edge, in one made the lowest empty state another band's, and moved the d states' centre up by up to 0.4 eV and the anion's p down by up to 0.6 in the five where those were compared, while another choice of orbitals often changes a share by 10 to 60% of itself."}, "notes": ["Our DFT code projects the states on free atoms' orbitals, made orthogonal by Löwdin's method, and our own script averages over energy, so counts and shares are approximate.", "A shell's centre is the mean energy of the middle 80% of its filled states, over all its element's atoms, and its marks are the means around their 10% and 90% points. Its count includes its share of the bonds, so a formally empty shell has one too.", "What a shell has below the lowest energy that is counted, as in the 2s bands of N, O and F, is left out, so its count can be short.", "Energies are from the valence-band top, and states are counted down to −12 eV. A shell may have gaps between its marks, so its centre is a mean and needn't be a level. Weight in a distant band can pull a mark far out, and the centre too.", "The U lowers the filled states of the shell that it acts on and raises the empty ones, so these figures depend on its size.", "The shares of the highest filled and the lowest empty state are means over any states that are degenerate with them. Those within 0.3 eV can differ, since a flatter band nearby can outweigh that state.", "The empty d shell of Sr is projected on for the shares, and not for the counts.", "The d shell of Sr is wide enough to take in part of the neighbours' states, so its weight in the filled states can be too high.", "The remaining notes are on the crystal's structure and ground state.", "In our tests on five chlorides and bromides, the gap in r²SCAN with a U was up to 1.5 eV too narrow. We have tested no fluoride, whose gap may be several eV too narrow.", "r²SCAN+U can choose the wrong magnetic order, or give one to a crystal that really has none."], "caution": "Some of these results are doubtful; see the notes after them.", "values": {"filled_shells": {"V 3d": {"electrons_per_atom": 3.4, "centre_eV": -0.8, "lower_mark_eV": -6.4, "upper_mark_eV": 0.0}, "F 2p": {"electrons_per_atom": 5.7, "centre_eV": -6.0, "lower_mark_eV": -7.1, "upper_mark_eV": -5.0}}, "shares_within_0.3_eV_of_the_valence_band_top_percent": {"V 3d": 91, "F 2p": 8, "the rest": 1}, "shares_within_0.3_eV_of_the_conduction_band_bottom_percent": {"Sr 4d": 5, "V 3d": 2, "F 2p": 2, "the rest": 91}, "shares_of_the_highest_filled_state_percent": {"V 3d": 91, "F 2p": 8, "the rest": 1}, "shares_of_the_lowest_empty_state_percent": {"Sr 4d": 4, "V 3d": 1, "the rest": 94}}, "structure": {"cell": {"a": 7.258, "b": 11.291, "c": 5.36, "beta": 127.47}, "sites": [["Sr", "4e", 0, 0.1393, 0.25], ["V", "4e", 0, 0.5783, 0.25], ["F", "8f", 0.1463, 0.2948, 0.6485], ["F", "8f", 0.234, 0.4651, 0.235]], "relaxed_in": "r²SCAN+U (U = 1 eV on V)", "starting_structure": "a calculated one from the Alexandria database"}, "ground_state": {"method": "r²SCAN+U", "program": "our DFT code", "energy_above_hull_meV_per_atom": 60, "magnetic_order": "antiferromagnetic"}, "notes_on_the_results": {"notes": ["The rest of the states lies in shells that aren't named, such as most elements' outer s, or in no orbital, as between the atoms. At the conduction-band bottom it is so large that the named shells are a poor description. Most metals' empty p shells aren't projected on, so their neighbours' counts and shares take in part of that weight."]}, "run_times": {"this_property": ["Our DFT code, r²SCAN+U single point with density of states, 2 runs (12 atoms, 6×6×6 k-mesh, 12×12×12 k-mesh for the density of states, spin-polarised): 84 s to 2.2 min each on 16 vCPUs (AMD EPYC).", "Of these, the runs added for the analysis of the shells (methods run: r²SCAN+U) used 35 vCPU-minutes.", "Of these, the runs added for the analysis of the band edges (methods run: r²SCAN+U) used 22 vCPU-minutes.", "A calculation may also rest on runs that weren't added for it."]}}